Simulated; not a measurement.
{"formula": "BaCu6As2", "space_group": "P4/mmm", "property": "phonon spectrum", "method": {"name": "harmonic phonons by finite displacements in r²SCAN", "program": "Our DFT code for the forces and phonopy 4.13 for the interpolation, with our own scripts for the force constants and sums", "known_error": "In our tests of r²SCAN, 11 of 136 crystals with a measured structure had an imaginary mode, and in 7 crystals whose lowest mode was at 20i to 73i cm⁻¹, VASP's lay within 9 cm⁻¹ of it."}, "notes": ["The force constants are from frozen waves at 8 distinct wavevectors, on a superlattice that is at least 11 Å across. The softest waves were calculated again with more k-points.", "The electrons are smeared by 0.15 eV, which weakens any anomaly that comes from the Fermi surface.", "The zone's boundary is listed only where a wave doubles the cell.", "In a metal an imaginary mode can depend on the functional: in our test on a compound without moments, one of about 70i cm⁻¹ in r²SCAN was a real 75 in PBEsol.", "The k-points can move a metal's low modes far: in our tests a denser mesh raised one by half in one metal, and made a large imaginary one real in another.", "The dispersion's lines are in the reciprocal axes of the conventional cell, and run from Γ up to the wave that doubles the primitive cell. A point with * is interpolated, which is least sure for the lowest branches, and can make a real mode imaginary.", "A negative frequency is an imaginary one."], "caution": "Some of these results are doubtful; see the notes after them.", "values": {"has_imaginary_modes": true, "most_imaginary_frequency_cm-1": -29, "most_imaginary_at": "Z", "highest_frequency_cm-1": 271, "optical_frequencies_at_gamma_cm-1": [-28, -28, 77, 77, 90, 91, 91, 120, 120, 134, 140, 150, 151, 153, 153, 192, 194, 197, 197, 207, 232, 232, 250, 250], "frequencies_at_zone_boundary_cm-1": {"Z": [-29, -29, 37, 37, 54, 54, 55, 74, 100, 100, 120, 120, 126, 141, 150, 152, 152, 155, 180, 197, 197, 199, 206, 232, 232, 250, 250], "M": [-17, 54, 54, 78, 89, 92, 92, 101, 110, 110, 119, 129, 130, 146, 162, 162, 178, 178, 186, 186, 188, 199, 199, 212, 212, 240, 270], "X": [17, 30, 56, 65, 76, 81, 87, 91, 99, 109, 111, 117, 118, 126, 127, 145, 178, 180, 180, 195, 197, 198, 207, 223, 228, 246, 251], "A": [17, 56, 56, 68, 92, 92, 93, 95, 112, 112, 121, 129, 130, 152, 162, 162, 177, 177, 186, 186, 187, 198, 198, 212, 212, 238, 271], "R": [21, 22, 62, 64, 72, 83, 88, 92, 94, 111, 116, 118, 118, 123, 130, 146, 178, 181, 181, 195, 197, 198, 207, 222, 227, 247, 251]}, "dispersion_cm-1": {"(ζ, 0, 0)": {"ζ = 0": [-28, -28, 0, 0, 0, 77, 77, 90, 91, 91, 120, 120, 134, 140, 150, 151, 153, 153, 192, 194, 197, 197, 207, 232, 232, 250, 250], "ζ = 1/4*": [-18, 20, 46, 58, 73, 76, 78, 85, 91, 104, 110, 118, 119, 141, 141, 150, 165, 171, 185, 191, 192, 196, 199, 230, 241, 246, 248], "ζ = 1/2": [17, 30, 56, 65, 76, 81, 87, 91, 99, 109, 111, 117, 118, 126, 127, 145, 178, 180, 180, 195, 197, 198, 207, 223, 228, 246, 251]}, "(ζ, ζ, 0)": {"ζ = 0": [-28, -28, 0, 0, 0, 77, 77, 90, 91, 91, 120, 120, 134, 140, 150, 151, 153, 153, 192, 194, 197, 197, 207, 232, 232, 250, 250], "ζ = 1/4": [48, 52, 54, 68, 69, 78, 88, 92, 106, 106, 111, 117, 121, 122, 153, 163, 166, 177, 178, 179, 187, 201, 203, 218, 232, 247, 258], "ζ = 1/2": [-17, 54, 54, 78, 89, 92, 92, 101, 110, 110, 119, 129, 130, 146, 162, 162, 178, 178, 186, 186, 188, 199, 199, 212, 212, 240, 270]}, "(0, 0, ζ)": {"ζ = 0": [-28, -28, 0, 0, 0, 77, 77, 90, 91, 91, 120, 120, 134, 140, 150, 151, 153, 153, 192, 194, 197, 197, 207, 232, 232, 250, 250], "ζ = 1/4*": [-29, -29, 22, 22, 33, 66, 66, 85, 97, 97, 120, 120, 130, 141, 150, 152, 152, 153, 185, 197, 197, 198, 206, 232, 232, 250, 250], "ζ = 1/2": [-29, -29, 37, 37, 54, 54, 55, 74, 100, 100, 120, 120, 126, 141, 150, 152, 152, 155, 180, 197, 197, 199, 206, 232, 232, 250, 250]}}, "density_of_states": {"bin_width_cm-1": 20, "percent_of_modes": [1, 4, 6, 8, 12, 13, 8, 6, 10, 14, 7, 4, 7, 1], "percent_imaginary": 0.9}, "mean_frequency_cm-1": null, "zero_point_energy_meV_per_atom": null, "vibrational_entropy_J_per_K_mol_atoms": null, "isochoric_heat_capacity_J_per_K_mol_atoms": null}, "structure": {"cell": {"a": 4.158, "c": 8.801}, "sites": [["Ba", "1a", 0, 0, 0], ["Cu", "1b", 0, 0, 0.5], ["Cu", "1d", 0.5, 0.5, 0.5], ["Cu", "4i", 0, 0.5, 0.3429], ["As", "2h", 0.5, 0.5, 0.2032]], "relaxed_in": "r²SCAN", "starting_structure": "a calculated one from the Materials Project"}, "ground_state": {"method": "r²SCAN", "program": "our DFT code", "energy_above_hull_meV_per_atom": 14, "magnetic_order": "none"}, "notes_on_the_results": {"notes": ["There are imaginary modes at 3 of the 8 wavevectors that were calculated. The lowest calculated mode is 29i cm⁻¹ at Z. It has 90% of its kinetic energy on Cu and 10% on As, and moves the atoms mostly perpendicular to c. Cu moves furthest. So the crystal, as calculated, would distort at 0 K, unless zero-point motion prevents it. Heat can make such a structure stable, which harmonic phonons can't show.", "The sums over the modes don't count as values, since they need every mode to be real. With every imaginary mode, which is 0.9% of all, taken as a real one of the same size, the sums over the zone give a mean frequency of 139 cm⁻¹, a zero-point energy of 25.9 meV per atom, and at 298 K an entropy of 39.0 and a heat capacity of 23.9 J/(K·mol of atoms)."]}, "run_times": {"this_property": ["Our DFT code, r²SCAN single point (9 atoms, 576 k-points): 19 s on 4 vCPUs (AMD EPYC).", "Our DFT code, r²SCAN single point, 69 runs: from 15 s (9 atoms, 1,536 k-points) to 3.5 min (36 atoms, 144 k-points) on 16 vCPUs (AMD EPYC), summing to 1.7 h.", "phonopy, phonon spectrum and thermal properties from given force constants (9 atoms): 2 s on 4 vCPUs (AMD EPYC).", "phonopy, phonon density of states from given force constants (9 atoms): 2 s on 4 vCPUs (AMD EPYC).", "phonopy, phonon dispersion from given force constants (9 atoms): 2 s on 4 vCPUs (AMD EPYC).", "Together these used 27 vCPU-hours."]}}